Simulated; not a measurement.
{"material": "amorphous Y₀.₇Hf₀.₃O₁.₄₁N₀.₁₆ on 4H-SiC", "family": "amorphous insulators on GaN and silicon carbide", "design": {"channel": "4H-SiC", "host": "Y", "guest": "Hf", "share": 0.3, "nitrogen": 0.1}, "what": "one periodic stack of amorphous Y₀.₇Hf₀.₃O₁.₄₁N₀.₁₆ and 4H-SiC(0001), with two interfaces", "formula": "Hf11Y25C120H24N7O61Si120", "method": "Quenched from the melt with the learned potential PET-MAD, and partly relaxed in r²SCAN with the channel's inner planes held. The barriers use this stack's line-up, HSE06 edges for the channel, and dielectric-dependent PBE0 edges for the vibrating glass. The channel is two mirrored halves, whose backs are capped with hydrogen and face each other across a gap.", "check_against_measurements": {"summary": "Barriers for holes were compared with 18 photoemission values from three groups, mostly of simple oxides on GaN. A change of insulator within one group's values was 0.63 eV off, against 1.03 eV for predicting no change, but among the metal oxides alone it was hardly better than predicting no change. Barriers for electrons failed the same check (1.6 eV off, no better than no change), and oxynitrides, the interface's own dipole and the other properties are unchecked.", "properties": {"barrier for holes": {"bar": "missed, with an error in a change of 0.63 eV, where 0.5 was allowed and predicting no change gives 1.03", "least_change_taken_as_resolved": "0.65 eV"}}, "failed": {"barrier for electrons": "an error in a change of 1.63 eV, against a bar of 0.50 and 1.60 for predicting no change"}}, "known_limit": "Against 12 measured cases on GaN and SiC, ten of this method's conduction edges were within about 0.8 eV, as often high as low. MgO's was about 3 eV too low, and that of an oxide of Al and Ti 1.5 eV too high. So a change in the barrier for electrons between insulators was no better than predicting none.", "caveats": ["By our own rule, a cell is partly crystallised if its cations' strongest Bragg peak is over half a perfect crystal's. Glassy ones have 0.15 to 0.4 of it, and some lie between.", "The hybrid's gaps of these glasses can miss those of real films by about 2 eV either way. Silica's is 9.9 eV against a measured 8.9 (Afanas'ev and Stesmans, 2000), and MgO's barriers on GaN are 2.3 eV for holes and 0.1 for electrons, against a measured 1.2 and 2.8 (Supardan and colleagues, 2019)."], "quench_ps": 13.8, "partly_crystallised": false, "strongest_bragg_peak_of_the_cations": 0.412, "barriers_ev": {"electrons": -0.19, "holes": 2.081}, "r2scan_gap_at_one_k_point_ev": 2.21, "largest_force_left_ev_angstrom": 0.118, "structure_from_learned_potential": {"lattice_angstrom": [[9.228, 5.328, 0.0], [-9.228, 5.328, 0.0], [0.0, 0.0, 44.865]], "sites_fractional": [["Si", 0.9978, 0.4974, 0.6121], ["Si", 0.1635, 0.8294, 0.6115], ["Si", 0.9967, 0.0065, 0.6128], ["Si", 0.1683, 0.3363, 0.6084], ["Si", 0.3327, 0.6635, 0.6107], ["Si", 0.3289, 0.1649, 0.6132], ["Si", 0.5016, 0.5042, 0.6089], ["Si", 0.666, 0.8347, 0.6102], ["Si", 0.4959, 0.9935, 0.612], ["Si", 0.6634, 0.3325, 0.6127], ["Si", 0.8305, 0.6652, 0.611], ["Si", 0.8277, 0.1663, 0.6103], ["C", 0.1644, 0.664, 0.5973], ["C", 0.3304, 0.9982, 0.5981], ["C", 0.1654, 0.1663, 0.5971], ["C", 0.3341, 0.5006, 0.5954], ["C", 0.4983, 0.8312, 0.5967], ["C", 0.4975, 0.3322, 0.5979], ["C", 0.6683, 0.6695, 0.596], ["C", 0.8314, 0.0017, 0.5968], ["C", 0.6613, 0.1653, 0.5976], ["C", 0.8309, 0.498, 0.5977], ["C", 0.9981, 0.836, 0.5987], ["C", 0.9974, 0.3321, 0.5968], ["Si", 0.1661, 0.6662, 0.5551], ["Si", 0.3328, 0.9998, 0.5554], ["Si", 0.1666, 0.166, 0.5549], ["Si", 0.3335, 0.5003, 0.554], ["Si", 0.4996, 0.8332, 0.5548], ["Si", 0.4995, 0.3325, 0.5552], ["Si", 0.6673, 0.6674, 0.5543], ["Si", 0.8333, 0.0004, 0.5547], ["Si", 0.6654, 0.1665, 0.5551], ["Si", 0.8327, 0.4993, 0.5552], ["Si", 0.9998, 0.8342, 0.5555], ["Si", 0.9992, 0.3332, 0.5546], ["C", 0.1667, 0.5, 0.5408], ["C", 0.3333, 0.8333, 0.5408], ["C", 0.1667, 1.0, 0.5408], ["C", 0.3333, 0.3333, 0.5408], ["C", 0.5, 0.6667, 0.5408], ["C", 0.5, 0.1667, 0.5408], ["C", 0.6667, 0.5, 0.5408], ["C", 0.8333, 0.8333, 0.5408], ["C", 0.6667, 1.0, 0.5408], ["C", 0.8333, 0.3333, 0.5408], ["C", 0.0, 0.6667, 0.5408], ["C", 0.0, 0.1667, 0.5408], ["Si", 0.1667, 0.5, 0.4986], ["Si", 0.3333, 0.8333, 0.4986], ["Si", 0.1667, 1.0, 0.4986], ["Si", 0.3333, 0.3333, 0.4986], ["Si", 0.5, 0.6667, 0.4986], ["Si", 0.5, 0.1667, 0.4986], ["Si", 0.6667, 0.5, 0.4986], ["Si", 0.8333, 0.8333, 0.4986], ["Si", 0.6667, 1.0, 0.4986], ["Si", 0.8333, 0.3333, 0.4986], ["Si", 0.0, 0.6667, 0.4986], ["Si", 0.0, 0.1667, 0.4986], ["C", 0.1667, 0.6667, 0.4845], ["C", 0.3333, 0.0, 0.4845], ["C", 0.1667, 0.1667, 0.4845], ["C", 0.3333, 0.5, 0.4845], ["C", 0.5, 0.8333, 0.4845], ["C", 0.5, 0.3333, 0.4845], ["C", 0.6667, 0.6667, 0.4845], ["C", 0.8333, 0.0, 0.4845], ["C", 0.6667, 0.1667, 0.4845], ["C", 0.8333, 0.5, 0.4845], ["C", 0.0, 0.8333, 0.4845], ["C", 0.0, 0.3333, 0.4845], ["Si", 0.1667, 0.6667, 0.4424], ["Si", 0.3333, 0.0, 0.4424], ["Si", 0.1667, 0.1667, 0.4424], ["Si", 0.3333, 0.5, 0.4424], ["Si", 0.5, 0.8333, 0.4424], ["Si", 0.5, 0.3333, 0.4424], ["Si", 0.6667, 0.6667, 0.4424], ["Si", 0.8333, 0.0, 0.4424], ["Si", 0.6667, 0.1667, 0.4424], ["Si", 0.8333, 0.5, 0.4424], ["Si", 0.0, 0.8333, 0.4424], ["Si", 0.0, 0.3333, 0.4424], ["C", 1.0, 0.5, 0.4285], ["C", 0.1667, 0.8333, 0.4285], ["C", 0.0, 0.0, 0.4285], ["C", 0.1667, 0.3333, 0.4285], ["C", 0.3333, 0.6667, 0.4285], ["C", 0.3333, 0.1667, 0.4285], ["C", 0.5, 0.5, 0.4285], ["C", 0.6667, 0.8333, 0.4285], ["C", 0.5, 1.0, 0.4285], ["C", 0.6667, 0.3333, 0.4285], ["C", 0.8333, 0.6667, 0.4285], ["C", 0.8333, 0.1667, 0.4285], ["Si", 1.0, 0.5, 0.3863], ["Si", 0.1667, 0.8333, 0.3863], ["Si", 0.0, 0.0, 0.3863], ["Si", 0.1667, 0.3333, 0.3863], ["Si", 0.3333, 0.6667, 0.3863], ["Si", 0.3333, 0.1667, 0.3863], ["Si", 0.5, 0.5, 0.3863], ["Si", 0.6667, 0.8333, 0.3863], ["Si", 0.5, 1.0, 0.3863], ["Si", 0.6667, 0.3333, 0.3863], ["Si", 0.8333, 0.6667, 0.3863], ["Si", 0.8333, 0.1667, 0.3863], ["C", 0.1667, 0.6667, 0.3723], ["C", 0.3333, 0.0, 0.3723], ["C", 0.1667, 0.1667, 0.3723], ["C", 0.3333, 0.5, 0.3723], ["C", 0.5, 0.8333, 0.3723], ["C", 0.5, 0.3333, 0.3723], ["C", 0.6667, 0.6667, 0.3723], ["C", 0.8333, 0.0, 0.3723], ["C", 0.6667, 0.1667, 0.3723], ["C", 0.8333, 0.5, 0.3723], ["C", 0.0, 0.8333, 0.3723], ["C", 0.0, 0.3333, 0.3723], ["H", 0.1667, 0.6667, 0.3484], ["H", 0.3333, 0.0, 0.3484], ["H", 0.1667, 0.1667, 0.3484], ["H", 0.3333, 0.5, 0.3484], ["H", 0.5, 0.8333, 0.3484], ["H", 0.5, 0.3333, 0.3484], ["H", 0.6667, 0.6667, 0.3484], ["H", 0.8333, 0.0, 0.3484], ["H", 0.6667, 0.1667, 0.3484], ["H", 0.8333, 0.5, 0.3484], ["H", 0.0, 0.8333, 0.3484], ["H", 0.0, 0.3333, 0.3484], ["Si", 0.0009, 0.4993, 0.0008], ["Si", 0.1683, 0.839, 0.0009], ["Si", 0.999, 0.001, 0.9984], ["Si", 0.1675, 0.3358, 0.9992], ["Si", 0.3315, 0.6677, 0.9983], ["Si", 0.3365, 0.1714, 0.9996], ["Si", 0.5004, 0.5021, 0.0002], ["Si", 0.6657, 0.8339, 1.0], ["Si", 0.5019, 0.0009, 0.9998], ["Si", 0.6695, 0.3393, 0.9996], ["Si", 0.8402, 0.6695, 0.0011], ["Si", 0.8371, 0.1723, 0.9989], ["C", 0.1669, 0.6689, 0.0135], ["C", 0.3372, 0.0048, 0.0138], ["C", 0.1681, 0.1692, 0.013], ["C", 0.3332, 0.5023, 0.0133], ["C", 0.4988, 0.833, 0.0136], ["C", 0.5014, 0.3365, 0.014], ["C", 0.6692, 0.6685, 0.0134], ["C", 0.832, 0.0025, 0.0131], ["C", 0.6687, 0.1697, 0.0129], ["C", 0.836, 0.5013, 0.0147], ["C", 0.0019, 0.8375, 0.0149], ["C", 0.0021, 0.3342, 0.0142], ["Si", 0.1668, 0.667, 0.0559], ["Si", 0.3341, 0.0011, 0.056], ["Si", 0.1669, 0.1672, 0.0555], ["Si", 0.333, 0.5003, 0.0557], ["Si", 0.4996, 0.8331, 0.0559], ["Si", 0.5, 0.3337, 0.056], ["Si", 0.6672, 0.6671, 0.056], ["Si", 0.833, 0.0006, 0.0556], ["Si", 0.6672, 0.1671, 0.0556], ["Si", 0.8338, 0.5001, 0.0564], ["Si", 0.0003, 0.8343, 0.0563], ["Si", 0.0003, 0.333, 0.0562], ["C", 0.1667, 0.5, 0.07], ["C", 0.3333, 0.8333, 0.07], ["C", 0.1667, 1.0, 0.07], ["C", 0.3333, 0.3333, 0.07], ["C", 0.5, 0.6667, 0.07], ["C", 0.5, 0.1667, 0.07], ["C", 0.6667, 0.5, 0.07], ["C", 0.8333, 0.8333, 0.07], ["C", 0.6667, 1.0, 0.07], ["C", 0.8333, 0.3333, 0.07], ["C", 0.0, 0.6667, 0.07], ["C", 0.0, 0.1667, 0.07], ["Si", 0.1667, 0.5, 0.1122], ["Si", 0.3333, 0.8333, 0.1122], ["Si", 0.1667, 1.0, 0.1122], ["Si", 0.3333, 0.3333, 0.1122], ["Si", 0.5, 0.6667, 0.1122], ["Si", 0.5, 0.1667, 0.1122], ["Si", 0.6667, 0.5, 0.1122], ["Si", 0.8333, 0.8333, 0.1122], ["Si", 0.6667, 1.0, 0.1122], ["Si", 0.8333, 0.3333, 0.1122], ["Si", 0.0, 0.6667, 0.1122], ["Si", 0.0, 0.1667, 0.1122], ["C", 0.1667, 0.6667, 0.1263], ["C", 0.3333, 0.0, 0.1263], ["C", 0.1667, 0.1667, 0.1263], ["C", 0.3333, 0.5, 0.1263], ["C", 0.5, 0.8333, 0.1263], ["C", 0.5, 0.3333, 0.1263], ["C", 0.6667, 0.6667, 0.1263], ["C", 0.8333, 0.0, 0.1263], ["C", 0.6667, 0.1667, 0.1263], ["C", 0.8333, 0.5, 0.1263], ["C", 0.0, 0.8333, 0.1263], ["C", 0.0, 0.3333, 0.1263], ["Si", 0.1667, 0.6667, 0.1684], ["Si", 0.3333, 0.0, 0.1684], ["Si", 0.1667, 0.1667, 0.1684], ["Si", 0.3333, 0.5, 0.1684], ["Si", 0.5, 0.8333, 0.1684], ["Si", 0.5, 0.3333, 0.1684], ["Si", 0.6667, 0.6667, 0.1684], ["Si", 0.8333, 0.0, 0.1684], ["Si", 0.6667, 0.1667, 0.1684], ["Si", 0.8333, 0.5, 0.1684], ["Si", 0.0, 0.8333, 0.1684], ["Si", 0.0, 0.3333, 0.1684], ["C", 1.0, 0.5, 0.1823], ["C", 0.1667, 0.8333, 0.1823], ["C", 0.0, 0.0, 0.1823], ["C", 0.1667, 0.3333, 0.1823], ["C", 0.3333, 0.6667, 0.1823], ["C", 0.3333, 0.1667, 0.1823], ["C", 0.5, 0.5, 0.1823], ["C", 0.6667, 0.8333, 0.1823], ["C", 0.5, 1.0, 0.1823], ["C", 0.6667, 0.3333, 0.1823], ["C", 0.8333, 0.6667, 0.1823], ["C", 0.8333, 0.1667, 0.1823], ["Si", 1.0, 0.5, 0.2245], ["Si", 0.1667, 0.8333, 0.2245], ["Si", 0.0, 0.0, 0.2245], ["Si", 0.1667, 0.3333, 0.2245], ["Si", 0.3333, 0.6667, 0.2245], ["Si", 0.3333, 0.1667, 0.2245], ["Si", 0.5, 0.5, 0.2245], ["Si", 0.6667, 0.8333, 0.2245], ["Si", 0.5, 1.0, 0.2245], ["Si", 0.6667, 0.3333, 0.2245], ["Si", 0.8333, 0.6667, 0.2245], ["Si", 0.8333, 0.1667, 0.2245], ["C", 0.1667, 0.6667, 0.2385], ["C", 0.3333, 0.0, 0.2385], ["C", 0.1667, 0.1667, 0.2385], ["C", 0.3333, 0.5, 0.2385], ["C", 0.5, 0.8333, 0.2385], ["C", 0.5, 0.3333, 0.2385], ["C", 0.6667, 0.6667, 0.2385], ["C", 0.8333, 0.0, 0.2385], ["C", 0.6667, 0.1667, 0.2385], ["C", 0.8333, 0.5, 0.2385], ["C", 0.0, 0.8333, 0.2385], ["C", 0.0, 0.3333, 0.2385], ["H", 0.1667, 0.6667, 0.2624], ["H", 0.3333, 0.0, 0.2624], ["H", 0.1667, 0.1667, 0.2624], ["H", 0.3333, 0.5, 0.2624], ["H", 0.5, 0.8333, 0.2624], ["H", 0.5, 0.3333, 0.2624], ["H", 0.6667, 0.6667, 0.2624], ["H", 0.8333, 0.0, 0.2624], ["H", 0.6667, 0.1667, 0.2624], ["H", 0.8333, 0.5, 0.2624], ["H", 0.0, 0.8333, 0.2624], ["H", 0.0, 0.3333, 0.2624], ["O", 0.6948, 0.3177, 0.8959], ["Y", 0.7708, 0.2419, 0.7417], ["Y", 0.8351, 0.0036, 0.9333], ["O", 0.8789, 0.349, 0.8494], ["Hf", 0.0052, 0.2071, 0.6704], ["Hf", 0.7166, 0.1684, 0.8726], ["N", 0.9944, 0.9991, 0.9611], ["Hf", 0.5897, 0.4373, 0.7471], ["O", 0.1699, 0.8491, 0.9647], ["O", 0.0914, 0.2883, 0.8259], ["O", 0.9854, 0.0012, 0.8974], ["Y", 0.1024, 0.9441, 0.6792], ["O", 0.6266, 0.146, 0.7038], ["O", 0.6692, 0.3478, 0.9636], ["O", 0.0454, 0.5153, 0.9055], ["O", 0.8237, 0.1673, 0.6475], ["O", 0.8191, 0.0473, 0.8517], ["O", 0.5586, 0.4652, 0.7035], ["O", 0.873, 0.7598, 0.7012], ["O", 0.6577, 0.3269, 0.6502], ["Y", 0.3556, 0.3626, 0.6746], ["O", 0.4984, 0.5033, 0.9635], ["O", 0.8765, 0.1365, 0.7096], ["Y", 0.5705, 0.386, 0.8672], ["O", 0.1002, 0.0038, 0.7276], ["N", 0.0063, 0.7662, 0.7697], ["O", 0.8067, 0.4634, 0.7324], ["Y", 0.0271, 0.6703, 0.9352], ["O", 0.3147, 0.9918, 0.797], ["Hf", 0.0205, 0.3542, 0.9318], ["O", 0.5455, 0.7772, 0.7091], ["O", 0.3296, 0.6709, 0.9618], ["Hf", 0.8256, 0.6299, 0.801], ["N", 0.7492, 0.1839, 0.7921], ["O", 0.8529, 0.6651, 0.9649], ["O", 0.991, 0.4893, 0.6485], ["O", 0.1985, 0.1853, 0.7801], ["O", 0.4172, 0.4544, 0.7622], ["Y", 0.7469, 0.973, 0.8039], ["Y", 0.2834, 0.7581, 0.6797], ["Y", 0.6716, 0.988, 0.6821], ["O", 0.856, 0.829, 0.819], ["N", 0.3259, 0.1645, 0.6522], ["Y", 0.5447, 0.1824, 0.9327], ["O", 0.3193, 0.9724, 0.6996], ["O", 0.9765, 0.5546, 0.8045], ["O", 0.167, 0.3448, 0.9617], ["O", 0.1386, 0.0658, 0.8496], ["O", 0.8528, 0.1894, 0.9616], ["O", 0.8976, 0.9946, 0.7675], ["Hf", 0.4888, 0.138, 0.6725], ["O", 0.1579, 0.8172, 0.6485], ["O", 0.3059, 0.5668, 0.801], ["Y", 0.4833, 0.8259, 0.9315], ["O", 0.5238, 0.492, 0.9016], ["Y", 0.2852, 0.7619, 0.8051], ["Y", 0.343, 0.3548, 0.9296], ["O", 0.6756, 0.8056, 0.9053], ["Y", 0.0923, 0.9826, 0.8048], ["Y", 0.6588, 0.6793, 0.6782], ["O", 0.6714, 0.8397, 0.6468], ["Hf", 0.0362, 0.1722, 0.8689], ["Y", 0.8621, 0.5249, 0.68], ["Hf", 0.2973, 0.375, 0.803], ["Y", 0.4595, 0.6822, 0.7565], ["O", 0.5253, 0.8446, 0.7912], ["O", 0.8201, 0.6557, 0.6477], ["Y", 0.5384, 0.1989, 0.8017], ["O", 0.5092, 0.5228, 0.6452], ["N", 0.4945, 0.9825, 0.6505], ["Hf", 0.0397, 0.589, 0.7491], ["O", 0.5629, 0.0186, 0.9019], ["O", 0.1593, 0.3201, 0.9009], ["O", 0.656, 0.8262, 0.9626], ["O", 0.2621, 0.7379, 0.7545], ["O", 0.173, 0.7759, 0.8446], ["N", 0.0135, 0.3855, 0.7595], ["O", 0.0743, 0.6334, 0.7056], ["Y", 0.8265, 0.8104, 0.8704], ["O", 0.5349, 0.1459, 0.8493], ["Y", 0.0658, 0.2008, 0.7436], ["Y", 0.6853, 0.6374, 0.9338], ["O", 0.5045, 0.997, 0.9628], ["Y", 0.2957, 0.9921, 0.8678], ["Y", 0.2886, 0.9943, 0.7466], ["O", 0.6729, 0.4324, 0.789], ["Y", 0.9745, 0.5784, 0.8647], ["O", 0.8738, 0.6748, 0.9009], ["O", 0.3637, 0.1781, 0.9029], ["O", 0.4315, 0.3433, 0.8273], ["O", 0.3334, 0.6552, 0.6467], ["O", 0.7045, 0.6687, 0.7616], ["O", 0.344, 0.1783, 0.9622], ["Hf", 0.898, 0.8316, 0.7433], ["O", 0.0023, 0.4892, 0.964], ["O", 0.1756, 0.3477, 0.6451], ["N", 0.9956, 0.0334, 0.6514], ["O", 0.1678, 0.2816, 0.7018], ["Hf", 0.9479, 0.348, 0.806], ["O", 0.4972, 0.2158, 0.7519], ["Y", 0.1627, 0.0084, 0.9327], ["O", 0.1937, 0.8545, 0.9054], ["O", 0.7751, 0.5798, 0.8457], ["O", 0.8853, 0.1948, 0.9021]]}, "structure_after_r2scan": {"lattice_angstrom": [[9.228, 5.328, 0.0], [-9.228, 5.328, 0.0], [0.0, 0.0, 44.865]], "sites_fractional": [["Si", 0.9987, 0.4964, 0.6118], ["Si", 0.1641, 0.8285, 0.6114], ["Si", 0.9967, 0.0049, 0.6126], ["Si", 0.1689, 0.3355, 0.6084], ["Si", 0.3333, 0.663, 0.6108], ["Si", 0.3301, 0.1644, 0.6131], ["Si", 0.5022, 0.5033, 0.6089], ["Si", 0.6662, 0.8328, 0.61], ["Si", 0.4968, 0.9932, 0.6118], ["Si", 0.6644, 0.332, 0.6124], ["Si", 0.8312, 0.6634, 0.6108], ["Si", 0.8288, 0.1653, 0.6101], ["C", 0.1652, 0.6636, 0.5973], ["C", 0.3311, 0.9975, 0.5981], ["C", 0.1661, 0.1658, 0.5971], ["C", 0.3345, 0.5001, 0.5956], ["C", 0.4988, 0.8304, 0.5967], ["C", 0.4984, 0.3318, 0.5978], ["C", 0.6687, 0.6681, 0.596], ["C", 0.8312, 0.0003, 0.5966], ["C", 0.6624, 0.1649, 0.5976], ["C", 0.8319, 0.497, 0.5975], ["C", 0.9987, 0.8346, 0.5987], ["C", 0.9983, 0.3313, 0.5968], ["Si", 0.1663, 0.6661, 0.5551], ["Si", 0.3329, 0.9996, 0.5554], ["Si", 0.1667, 0.1659, 0.555], ["Si", 0.3336, 0.5002, 0.5541], ["Si", 0.4996, 0.833, 0.5548], ["Si", 0.4995, 0.3324, 0.5552], ["Si", 0.6673, 0.6671, 0.5543], ["Si", 0.8332, 0.0001, 0.5547], ["Si", 0.6656, 0.1663, 0.5551], ["Si", 0.8328, 0.499, 0.5551], ["Si", 0.9998, 0.834, 0.5555], ["Si", 0.9994, 0.333, 0.5546], ["C", 0.1667, 0.5, 0.5408], ["C", 0.3333, 0.8333, 0.5408], ["C", 0.1667, 1.0, 0.5408], ["C", 0.3333, 0.3333, 0.5408], ["C", 0.5, 0.6667, 0.5408], ["C", 0.5, 0.1667, 0.5408], ["C", 0.6667, 0.5, 0.5408], ["C", 0.8333, 0.8333, 0.5408], ["C", 0.6667, 1.0, 0.5408], ["C", 0.8333, 0.3333, 0.5408], ["C", 0.0, 0.6667, 0.5408], ["C", 0.0, 0.1667, 0.5408], ["Si", 0.1667, 0.5, 0.4986], ["Si", 0.3333, 0.8333, 0.4986], ["Si", 0.1667, 1.0, 0.4986], ["Si", 0.3333, 0.3333, 0.4986], ["Si", 0.5, 0.6667, 0.4986], ["Si", 0.5, 0.1667, 0.4986], ["Si", 0.6667, 0.5, 0.4986], ["Si", 0.8333, 0.8333, 0.4986], ["Si", 0.6667, 1.0, 0.4986], ["Si", 0.8333, 0.3333, 0.4986], ["Si", 0.0, 0.6667, 0.4986], ["Si", 0.0, 0.1667, 0.4986], ["C", 0.1667, 0.6667, 0.4845], ["C", 0.3333, 0.0, 0.4845], ["C", 0.1667, 0.1667, 0.4845], ["C", 0.3333, 0.5, 0.4845], ["C", 0.5, 0.8333, 0.4845], ["C", 0.5, 0.3333, 0.4845], ["C", 0.6667, 0.6667, 0.4845], ["C", 0.8333, 0.0, 0.4845], ["C", 0.6667, 0.1667, 0.4845], ["C", 0.8333, 0.5, 0.4845], ["C", 0.0, 0.8333, 0.4845], ["C", 0.0, 0.3333, 0.4845], ["Si", 0.1667, 0.6667, 0.4424], ["Si", 0.3333, 0.0, 0.4424], ["Si", 0.1667, 0.1667, 0.4424], ["Si", 0.3333, 0.5, 0.4424], ["Si", 0.5, 0.8333, 0.4424], ["Si", 0.5, 0.3333, 0.4424], ["Si", 0.6667, 0.6667, 0.4424], ["Si", 0.8333, 0.0, 0.4424], ["Si", 0.6667, 0.1667, 0.4424], ["Si", 0.8333, 0.5, 0.4424], ["Si", 0.0, 0.8333, 0.4424], ["Si", 0.0, 0.3333, 0.4424], ["C", 1.0, 0.5, 0.4285], ["C", 0.1667, 0.8333, 0.4285], ["C", 0.0, 0.0, 0.4285], ["C", 0.1667, 0.3333, 0.4285], ["C", 0.3333, 0.6667, 0.4285], ["C", 0.3333, 0.1667, 0.4285], ["C", 0.5, 0.5, 0.4285], ["C", 0.6667, 0.8333, 0.4285], ["C", 0.5, 1.0, 0.4285], ["C", 0.6667, 0.3333, 0.4285], ["C", 0.8333, 0.6667, 0.4285], ["C", 0.8333, 0.1667, 0.4285], ["Si", 1.0, 0.5, 0.3863], ["Si", 0.1667, 0.8333, 0.3863], ["Si", 0.0, 0.0, 0.3863], ["Si", 0.1667, 0.3333, 0.3863], ["Si", 0.3333, 0.6667, 0.3863], ["Si", 0.3333, 0.1667, 0.3863], ["Si", 0.5, 0.5, 0.3863], ["Si", 0.6667, 0.8333, 0.3863], ["Si", 0.5, 1.0, 0.3863], ["Si", 0.6667, 0.3333, 0.3863], ["Si", 0.8333, 0.6667, 0.3863], ["Si", 0.8333, 0.1667, 0.3863], ["C", 0.1667, 0.6667, 0.3723], ["C", 0.3333, 0.0, 0.3723], ["C", 0.1667, 0.1667, 0.3723], ["C", 0.3333, 0.5, 0.3723], ["C", 0.5, 0.8333, 0.3723], ["C", 0.5, 0.3333, 0.3723], ["C", 0.6667, 0.6667, 0.3723], ["C", 0.8333, 0.0, 0.3723], ["C", 0.6667, 0.1667, 0.3723], ["C", 0.8333, 0.5, 0.3723], ["C", 0.0, 0.8333, 0.3723], ["C", 0.0, 0.3333, 0.3723], ["H", 0.1667, 0.6667, 0.3484], ["H", 0.3333, 0.0, 0.3484], ["H", 0.1667, 0.1667, 0.3484], ["H", 0.3333, 0.5, 0.3484], ["H", 0.5, 0.8333, 0.3484], ["H", 0.5, 0.3333, 0.3484], ["H", 0.6667, 0.6667, 0.3484], ["H", 0.8333, 0.0, 0.3484], ["H", 0.6667, 0.1667, 0.3484], ["H", 0.8333, 0.5, 0.3484], ["H", 0.0, 0.8333, 0.3484], ["H", 0.0, 0.3333, 0.3484], ["Si", 0.9991, 0.4946, 0.0012], ["Si", 0.1679, 0.8381, 0.0018], ["Si", 0.9988, 0.9996, 0.998], ["Si", 0.1695, 0.3342, 0.9998], ["Si", 0.3289, 0.6659, 0.999], ["Si", 0.3356, 0.1689, 0.9997], ["Si", 0.4999, 0.5013, 0.0003], ["Si", 0.6641, 0.8314, 0.999], ["Si", 0.501, 0.0007, 0.0002], ["Si", 0.6682, 0.3382, 0.9996], ["Si", 0.8435, 0.6678, 0.0006], ["Si", 0.8362, 0.1694, 0.9987], ["C", 0.1645, 0.6666, 0.0138], ["C", 0.3367, 0.0035, 0.0142], ["C", 0.1679, 0.1672, 0.0131], ["C", 0.3336, 0.502, 0.0136], ["C", 0.4983, 0.832, 0.0133], ["C", 0.5003, 0.3351, 0.0139], ["C", 0.6708, 0.6674, 0.0127], ["C", 0.831, 1.0, 0.0127], ["C", 0.6687, 0.1692, 0.0128], ["C", 0.8353, 0.4988, 0.0147], ["C", 0.0017, 0.8366, 0.0149], ["C", 0.0023, 0.3311, 0.0142], ["Si", 0.1661, 0.6664, 0.0561], ["Si", 0.334, 0.001, 0.0562], ["Si", 0.1668, 0.1666, 0.0556], ["Si", 0.3331, 0.5002, 0.0559], ["Si", 0.4997, 0.8329, 0.0557], ["Si", 0.4997, 0.3334, 0.056], ["Si", 0.6677, 0.667, 0.0556], ["Si", 0.8327, 0.9999, 0.0553], ["Si", 0.6673, 0.167, 0.0555], ["Si", 0.8336, 0.4996, 0.0564], ["Si", 1.0, 0.8341, 0.0563], ["Si", 0.0002, 0.3323, 0.0562], ["C", 0.1667, 0.5, 0.07], ["C", 0.3333, 0.8333, 0.07], ["C", 0.1667, 1.0, 0.07], ["C", 0.3333, 0.3333, 0.07], ["C", 0.5, 0.6667, 0.07], ["C", 0.5, 0.1667, 0.07], ["C", 0.6667, 0.5, 0.07], ["C", 0.8333, 0.8333, 0.07], ["C", 0.6667, 1.0, 0.07], ["C", 0.8333, 0.3333, 0.07], ["C", 0.0, 0.6667, 0.07], ["C", 0.0, 0.1667, 0.07], ["Si", 0.1667, 0.5, 0.1122], ["Si", 0.3333, 0.8333, 0.1122], ["Si", 0.1667, 1.0, 0.1122], ["Si", 0.3333, 0.3333, 0.1122], ["Si", 0.5, 0.6667, 0.1122], ["Si", 0.5, 0.1667, 0.1122], ["Si", 0.6667, 0.5, 0.1122], ["Si", 0.8333, 0.8333, 0.1122], ["Si", 0.6667, 1.0, 0.1122], ["Si", 0.8333, 0.3333, 0.1122], ["Si", 0.0, 0.6667, 0.1122], ["Si", 0.0, 0.1667, 0.1122], ["C", 0.1667, 0.6667, 0.1263], ["C", 0.3333, 0.0, 0.1263], ["C", 0.1667, 0.1667, 0.1263], ["C", 0.3333, 0.5, 0.1263], ["C", 0.5, 0.8333, 0.1263], ["C", 0.5, 0.3333, 0.1263], ["C", 0.6667, 0.6667, 0.1263], ["C", 0.8333, 0.0, 0.1263], ["C", 0.6667, 0.1667, 0.1263], ["C", 0.8333, 0.5, 0.1263], ["C", 0.0, 0.8333, 0.1263], ["C", 0.0, 0.3333, 0.1263], ["Si", 0.1667, 0.6667, 0.1684], ["Si", 0.3333, 0.0, 0.1684], ["Si", 0.1667, 0.1667, 0.1684], ["Si", 0.3333, 0.5, 0.1684], ["Si", 0.5, 0.8333, 0.1684], ["Si", 0.5, 0.3333, 0.1684], ["Si", 0.6667, 0.6667, 0.1684], ["Si", 0.8333, 0.0, 0.1684], ["Si", 0.6667, 0.1667, 0.1684], ["Si", 0.8333, 0.5, 0.1684], ["Si", 0.0, 0.8333, 0.1684], ["Si", 0.0, 0.3333, 0.1684], ["C", 1.0, 0.5, 0.1823], ["C", 0.1667, 0.8333, 0.1823], ["C", 0.0, 0.0, 0.1823], ["C", 0.1667, 0.3333, 0.1823], ["C", 0.3333, 0.6667, 0.1823], ["C", 0.3333, 0.1667, 0.1823], ["C", 0.5, 0.5, 0.1823], ["C", 0.6667, 0.8333, 0.1823], ["C", 0.5, 1.0, 0.1823], ["C", 0.6667, 0.3333, 0.1823], ["C", 0.8333, 0.6667, 0.1823], ["C", 0.8333, 0.1667, 0.1823], ["Si", 1.0, 0.5, 0.2245], ["Si", 0.1667, 0.8333, 0.2245], ["Si", 0.0, 0.0, 0.2245], ["Si", 0.1667, 0.3333, 0.2245], ["Si", 0.3333, 0.6667, 0.2245], ["Si", 0.3333, 0.1667, 0.2245], ["Si", 0.5, 0.5, 0.2245], ["Si", 0.6667, 0.8333, 0.2245], ["Si", 0.5, 1.0, 0.2245], ["Si", 0.6667, 0.3333, 0.2245], ["Si", 0.8333, 0.6667, 0.2245], ["Si", 0.8333, 0.1667, 0.2245], ["C", 0.1667, 0.6667, 0.2385], ["C", 0.3333, 0.0, 0.2385], ["C", 0.1667, 0.1667, 0.2385], ["C", 0.3333, 0.5, 0.2385], ["C", 0.5, 0.8333, 0.2385], ["C", 0.5, 0.3333, 0.2385], ["C", 0.6667, 0.6667, 0.2385], ["C", 0.8333, 0.0, 0.2385], ["C", 0.6667, 0.1667, 0.2385], ["C", 0.8333, 0.5, 0.2385], ["C", 0.0, 0.8333, 0.2385], ["C", 0.0, 0.3333, 0.2385], ["H", 0.1667, 0.6667, 0.2624], ["H", 0.3333, 0.0, 0.2624], ["H", 0.1667, 0.1667, 0.2624], ["H", 0.3333, 0.5, 0.2624], ["H", 0.5, 0.8333, 0.2624], ["H", 0.5, 0.3333, 0.2624], ["H", 0.6667, 0.6667, 0.2624], ["H", 0.8333, 0.0, 0.2624], ["H", 0.6667, 0.1667, 0.2624], ["H", 0.8333, 0.5, 0.2624], ["H", 0.0, 0.8333, 0.2624], ["H", 0.0, 0.3333, 0.2624], ["O", 0.7216, 0.3175, 0.8932], ["Y", 0.7731, 0.2324, 0.7426], ["Y", 0.826, 0.9903, 0.9318], ["O", 0.9312, 0.3254, 0.8512], ["Hf", 0.0071, 0.2036, 0.6702], ["Hf", 0.7359, 0.1566, 0.8724], ["N", 0.997, 0.9982, 0.9605], ["Hf", 0.6053, 0.4364, 0.7481], ["O", 0.1728, 0.8504, 0.9655], ["O", 0.0809, 0.21, 0.8195], ["O", 0.9988, 0.0019, 0.899], ["Y", 0.1124, 0.9518, 0.6785], ["O", 0.6332, 0.1455, 0.7036], ["O", 0.667, 0.3493, 0.9634], ["O", 0.0712, 0.5099, 0.9072], ["O", 0.8268, 0.1659, 0.6473], ["O", 0.8219, 0.0248, 0.8533], ["O", 0.5542, 0.4629, 0.7055], ["O", 0.874, 0.7427, 0.7017], ["O", 0.6584, 0.3254, 0.65], ["Y", 0.3568, 0.3611, 0.6746], ["O", 0.4965, 0.5031, 0.9636], ["O", 0.8772, 0.1272, 0.7094], ["Y", 0.5763, 0.3704, 0.8678], ["O", 0.0951, 0.9924, 0.7267], ["N", 0.0201, 0.7518, 0.7697], ["O", 0.8101, 0.4558, 0.7328], ["Y", 0.0539, 0.6646, 0.9369], ["O", 0.3226, 0.9772, 0.797], ["Hf", 0.0284, 0.3432, 0.9334], ["O", 0.5582, 0.7773, 0.7088], ["O", 0.316, 0.6664, 0.9625], ["Hf", 0.8405, 0.615, 0.8027], ["N", 0.7626, 0.1723, 0.7939], ["O", 0.8665, 0.6632, 0.9644], ["O", 0.9928, 0.487, 0.6482], ["O", 0.2242, 0.1695, 0.7747], ["O", 0.4287, 0.4572, 0.7655], ["Y", 0.7526, 0.9558, 0.8056], ["Y", 0.2887, 0.7639, 0.6792], ["Y", 0.6757, 0.9864, 0.6811], ["O", 0.8665, 0.8121, 0.8192], ["N", 0.3279, 0.1624, 0.6523], ["Y", 0.5653, 0.1849, 0.9319], ["O", 0.3259, 0.9792, 0.7012], ["O", 0.9876, 0.538, 0.8063], ["O", 0.1752, 0.3414, 0.9623], ["O", 0.1362, 0.028, 0.8526], ["O", 0.8504, 0.1826, 0.9613], ["O", 0.9032, 0.977, 0.7686], ["Hf", 0.4943, 0.1398, 0.6729], ["O", 0.1591, 0.8168, 0.6486], ["O", 0.2364, 0.4969, 0.8096], ["Y", 0.4473, 0.8272, 0.9314], ["O", 0.545, 0.4766, 0.9037], ["Y", 0.2815, 0.7325, 0.8061], ["Y", 0.3533, 0.3472, 0.9299], ["O", 0.707, 0.7894, 0.9034], ["Y", 0.0969, 0.9835, 0.8063], ["Y", 0.6645, 0.6758, 0.6776], ["O", 0.6714, 0.8353, 0.6467], ["Hf", 0.0423, 0.1625, 0.8697], ["Y", 0.8693, 0.5242, 0.6799], ["Hf", 0.3014, 0.3511, 0.8017], ["Y", 0.4776, 0.6803, 0.7538], ["O", 0.5235, 0.8075, 0.7943], ["O", 0.8213, 0.6514, 0.6474], ["Y", 0.5509, 0.1842, 0.8028], ["O", 0.5104, 0.5198, 0.6453], ["N", 0.495, 0.9829, 0.6507], ["Hf", 0.051, 0.577, 0.7485], ["O", 0.6099, 0.022, 0.9054], ["O", 0.1739, 0.3103, 0.9003], ["O", 0.6506, 0.8203, 0.9617], ["O", 0.2692, 0.69, 0.7562], ["O", 0.1899, 0.7566, 0.8477], ["N", 0.0142, 0.368, 0.7581], ["O", 0.0838, 0.6259, 0.7056], ["Y", 0.8613, 0.8054, 0.8709], ["O", 0.5473, 0.1279, 0.8504], ["Y", 0.0603, 0.182, 0.7429], ["Y", 0.6903, 0.6337, 0.9361], ["O", 0.5017, 0.0003, 0.9632], ["Y", 0.3104, 0.9786, 0.8684], ["Y", 0.2953, 0.0195, 0.7483], ["O", 0.6784, 0.4226, 0.791], ["Y", 0.9902, 0.5552, 0.8659], ["O", 0.9355, 0.69, 0.8997], ["O", 0.3833, 0.1734, 0.9018], ["O", 0.4266, 0.3167, 0.828], ["O", 0.3347, 0.6556, 0.6469], ["O", 0.7145, 0.6574, 0.762], ["O", 0.3416, 0.173, 0.9621], ["Hf", 0.908, 0.8158, 0.7438], ["O", 0.9989, 0.4759, 0.9645], ["O", 0.1765, 0.3456, 0.6453], ["N", 0.9951, 0.0304, 0.6511], ["O", 0.1683, 0.2659, 0.7017], ["Hf", 0.9795, 0.3383, 0.8055], ["O", 0.5161, 0.2148, 0.7532], ["Y", 0.1637, 0.0004, 0.9333], ["O", 0.2728, 0.8618, 0.9106], ["O", 0.7907, 0.5609, 0.8469], ["O", 0.9023, 0.1887, 0.9024]]}, "definitions": "The barrier for holes is the channel's valence edge less the insulator's, and that for electrons is the insulator's conduction edge less the channel's. By our own rule, the glass's valence edge passes over one filled level for every 20 anions, which in oxides usually puts it 0.2 to 0.7 eV under the highest, and with nitrogen can put it further. Its conduction edge passes over up to as many empty levels that are spread over fewer than ten atoms.", "run_times": ["r²SCAN and HSE06 on the channel's crystal (8 atoms): 8 s on 16 vCPUs (Intel Xeon).", "melt, quench and vibrations of the glass with PET-MAD, 6 runs (103 atoms): 1,022 to 2,383 s each on 4 vCPUs (AMD EPYC, Intel Xeon).", "r²SCAN relaxation of the glass in the DFT code, 6 runs (103 atoms): 270 to 509 s each on 16 vCPUs (AMD EPYC, Intel Xeon).", "levels of the glass in the DFT code, once with HSE06 and twice with dielectric-dependent PBE0, 6 runs (103 atoms): 287 to 366 s each on 16 vCPUs (AMD EPYC).", "melt and quench of the insulator on the channel with PET-MAD, 10 runs (272 atoms): 714 to 2,335 s each on 16 vCPUs (AMD EPYC, Intel Xeon).", "r²SCAN relaxation of the stack in the DFT code, 10 runs (368 atoms): 187 to 953 s each on 16 vCPUs (AMD EPYC, Intel Xeon)."]}